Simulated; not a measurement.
{"formula": "NaMg2NpO6", "space_group": "R3", "property": "orbital make-up of the electronic states", "method": {"name": "r²SCAN, with Löwdin's projections of the states", "program": "our DFT code", "known_error": "In our tests on 61 crystals, our DFT code and VASP agreed within 0.05 eV on a centre and 1 point on a share nine times in ten, but another choice of orbitals often changes a share by 10 to 60% of itself, and typically moves a centre by 0.1 eV, or by 0.3 for an early metal's d and 0.7 for a metal's p."}, "notes": ["Our DFT code projects the states on free atoms' orbitals, made orthogonal by Löwdin's method, and our own script averages over energy, so counts and shares are approximate.", "A shell's centre is the mean energy of the middle 80% of its filled states, over all its element's atoms, and its marks are the means around their 10% and 90% points. Its count includes its share of the bonds, so a formally empty shell has one too.", "What a shell has below the lowest energy that is counted, as in the 2s bands of N, O and F, is left out, so its count can be short.", "Energies are from the valence-band top, and states are counted down to −12 eV. A shell may have gaps between its marks, so its centre is a mean and needn't be a level. Weight in a distant band can pull a mark far out, and the centre too.", "In reality the 5f states of Np are much changed by spin–orbit coupling and by correlation, which are left out, so their figures are only a rough guide.", "The shares of the highest filled and the lowest empty state are means over any states that are degenerate with them. Those within 0.3 eV can differ, since a flatter band nearby can outweigh that state.", "The rest of the states lies in shells that aren't named, such as most elements' outer s, or in no orbital, as between the atoms. Most metals' empty p shells aren't projected on, so their neighbours' counts and shares take in part of that weight.", "The d shell of Np is wide enough to take in part of the neighbours' states, so its weight in the filled states can be too high.", "The remaining notes are on the crystal's structure and ground state.", "Where empty 5f levels set the gap, that in r²SCAN can be far narrower than a hybrid functional's, and we haven't tested it against measurement.", "With spin–orbit coupling a gap in r²SCAN is usually too narrow, so it needn't be nearer the real one than the gap without."], "values": {"filled_shells": {"Np 6d": {"electrons_per_atom": 1.8, "centre_eV": -3.4, "lower_mark_eV": -4.3, "upper_mark_eV": -2.0}, "Np 5f": {"electrons_per_atom": 3.5, "centre_eV": -1.83, "lower_mark_eV": -3.2, "upper_mark_eV": -0.3}, "O 2p": {"electrons_per_atom": 4.8, "centre_eV": -1.89, "lower_mark_eV": -3.7, "upper_mark_eV": -0.3}}, "shares_within_0.3_eV_of_the_valence_band_top_percent": {"O 2p": 82, "Np 5f": 10, "the rest": 7}, "shares_within_0.3_eV_of_the_conduction_band_bottom_percent": {"Np 5f": 97, "O 2p": 3}, "shares_of_the_highest_filled_state_percent": {"O 2p": 82, "Np 5f": 11, "the rest": 7}, "shares_of_the_lowest_empty_state_percent": {"Np 5f": 98, "O 2p": 1}}, "structure": {"cell": {"a": 5.374, "c": 14.543}, "sites": [["Na", "3a", 0, 0, 0], ["Mg", "3a", 0, 0, 0.2063], ["Mg", "3a", 0, 0, 0.7231], ["Np", "3a", 0, 0, 0.519], ["O", "9b", 0.0048, 0.3428, 0.7854], ["O", "9b", 0.0718, 0.7087, 0.2738]], "relaxed_in": "r²SCAN", "starting_structure": "a calculated one from the Alexandria database"}, "ground_state": {"method": "r²SCAN", "program": "our DFT code", "energy_above_hull_meV_per_atom": 93, "magnetic_order": "none"}, "run_times": {"this_property": ["Our DFT code, r²SCAN single point with density of states (10 atoms, 6×6×6 k-mesh, 13×13×13 k-mesh for the density of states): 33 s on 16 vCPUs (Intel Xeon)."]}}